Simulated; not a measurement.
{"property": "core-level binding energies and their shifts (XPS)", "surface": "GaN(0001), with OH on three in four of the top Ga atoms and H₂O on the rest", "species": "SiMe3Cl (chlorotrimethylsilane), after a reaction on the surface. It is split into C3H10OSi (with OH from the slab, with no bond to the surface) and Cl (bonded to the surface's Ga). Within the adsorbate 1 Si–Cl bond opened. Within the slab 1 Ga–O bond opened.", "structure_from": "r²SCAN+rVV10 in our DFT code relaxed it, after a search with a learned potential. That search was for the whole adsorbate and met this product on the way, so other products may lie lower, and the barrier to it wasn't calculated. In that functional it lies at -1.34 eV from the clean slab and the free adsorbate.", "series": ["Core levels of the products of the adsorption of trimethylsilyl compounds, Me3SiX, on GaN(0001), with OH on three in four of the top Ga atoms and H₂O on the rest, changing the group X", "Core levels of the products of the adsorption of the methylchlorosilanes on GaN(0001), with OH on three in four of the top Ga atoms and H₂O on the rest, changing the number of Cl", "Core levels of the products of the adsorption of SiMe3Cl on hydroxylated (0001) faces of semiconductors, changing the compound", "Core levels of the products of the adsorption of SiMe3Cl on GaN(0001), changing how the surface is ended"], "slab": "The slab was cut from the bulk crystal, with 4 bilayers, and H on three in four of the back's N atoms, which fills its bands. The lowest 2 bilayers and those H are held. The top's arrangement is the lowest in DFT of several that annealing with the learned potential PET-MAD-S proposed. Here its cell has 48 N, 48 Ga, 33 H, 12 O, Si, 3 C and Cl in all, on 1.05 nm², which makes 0.95 of the added species per nm². The slab is undoped, so the field of the crystal's spontaneous polarisation isn't screened by carriers. The clean face is metastable, as a rearranged form of a slab of 132 atoms lies about 0.3 eV lower in r²SCAN+rVV10.", "definition": "A binding energy is the energy that takes one electron out of that atom's core shell, with the other electrons relaxed and the nuclei held, as in the main line of an X-ray photoelectron spectrum (XPS). It counts from the clean face's vacuum level, with the substrate's own lines held where they are on the clean face, as spectra are aligned in practice. A measured spectrum counts from the sample's Fermi level, and so lies several eV lower, so it's the distances between the lines here, the substrate's included, that compare with one. A shift is this line less the other, so that a positive one is a higher binding energy. Its initial-state part is the change in the depth of the shell's Kohn–Sham level without a hole, and its final-state part is the rest, which is negative where the hole is better screened. Satellites, multiplets and vibrations are left out.", "method": "Plane-wave PAW DFT in VASP 6.6.1, in r²SCAN, HSE06 and PBEsol, all on that one structure, with a cutoff of 450 eV, real-space projectors, Gaussian smearing of 0.05 eV, a shifted 2×2 mesh, and the Coulomb kernel cut off across the vacuum. The PAW files are N_GW, Ga_d, H, O, Si_GW, C and Cl_GW. Each energy is the difference of two self-consistent total energies, with and without the hole (ΔSCF). The hole is spherical and has no spin, and the rest of the core is frozen. The runs have no spin. The electron leaves the slab. Our own classical correction turns the thin slab, with a hole in every cell, into a thick solid with one hole. It treats the hole as a charge in a layered dielectric (after Komsa and Pasquarello, Phys. Rev. Lett. 110, 095505, 2013), whose permittivity is the slab's own answer to a field in r²SCAN. With a hole the bands' fillings are held, with few or no empty bands, so VASP's warnings of too few bands and of their order are expected. The energy is minimised until a step gains under 3 meV, or for at most 16 steps (twice, if those still gain over 30), in PBEsol from the ground state's orbitals, and then in each other functional from the last one's. That aims at the state which grows out of the ground state, though where the hole pulls an empty level down, electrons can drift into it. HSE06 took one point of that mesh, plus r²SCAN's change from there to the whole mesh. Charges are Bader's, from critic2, and count the hole's own. They're only a rough guide to a shift, since a hole makes its atom's basin swell, and the border between two atoms of one element moves easily. So a species' gain of Bader electrons overstates what the hole draws from the slab, most of all where its atom is bonded to the surface. A bond here is a distance within about 0.4 Å of the sum of two covalent radii. For H that is 0.3 Å, so a line's fragment may be named without an H that bridges to the surface.", "scale": "The calculation gives only differences, so each functional is made to match one measured line of each element, which no shift depends on: Si 2p3/2 at 107.1 eV in SiH4 gas (our estimate from the 107.3 eV that Ozaki et al., 2016 give for Si 2p, which we take for the doublet's centre); Cl 2p3/2 at 207.39 eV in HCl gas (as given by Beach, 1985); C 1s at 290.84 eV in CH4 gas (as given by Wang and Chong, 2025); Ga 2p3/2 at 1116.4 eV from the Fermi level in gallium (as given by the X-Ray Data Booklet), with HSE06 made to match r²SCAN on GaMe3 gas instead; O 1s at 539.9 eV in H2O gas (as given by Ozaki et al., 2016); N 1s at 405.52 eV in NH3 gas (as given by Jana and Herbert, 2023). ", "known_errors": "Our lab check was on OH, water and small molecules on oxides, half of them on TiO₂. r²SCAN missed 14 measured shifts between two lines of one element in one sample by 0.30 eV on average, or 11% of their mean size (HSE06 by 0.31 eV and PBEsol by 0.29 eV), and by 1.1 at most, and had the right sign in 14 of the 14 of 0.2 eV or more. It missed 4 distances between lines of unlike elements by 0.34 eV on average, or 0.16% (HSE06 by 0.26 eV and PBEsol by 0.53 eV), and by 0.5 at most. That met our own marks. It had no case like this one, with such a species on this sort of substrate, so these values' errors may be larger. The scale of Ga is set in a metallic crystal, and carries over to other materials less well. On such scales r²SCAN's binding energies of gases were off from measurements by -0.1 to +0.1 eV for Sn, -1.2 to -0.3 eV for Ti, -1.1 to -0.3 eV for Cr, +0.3 to +0.4 eV for Fe and +0.2 to +0.9 eV for Co (at most 0.3%), and no other element was tested. A distance between such a line and another element's has that error too, and shifts between like compounds should be surer. On the molecules by which we chose the PAW files, r²SCAN's shifts differed on average from those of all-electron PySCF, whose whole core relaxes, by 0.18 eV for Si (7%; 6 molecules; 0.11 eV in the final-state part alone), 0.09 eV for Cl (3%; 7 molecules; 0.03 eV in the final-state part alone), 0.05 eV for C (1%; 10 molecules; 0.03 eV in the final-state part alone), 0.04 eV for Ga (2%; 4 molecules; 0.29 eV in the final-state part alone), 0.03 eV for O (2%; 8 molecules; 0.05 eV in the final-state part alone) and 0.04 eV for N (1%; 8 molecules; 0.02 eV in the final-state part alone). In tests on a few insulators and semiconductors, a line moved by 0.03 eV on average and 0.16 at most with the holes twice as far apart, at the same coverage (21 holes, in PBEsol); by 0.03 eV on average and 0.10 at most with a thicker slab (9 holes, in PBEsol); by 0.01 eV on average and 0.08 at most with a finer k-mesh (15 holes, in PBEsol); by 0.03 eV on average and 0.13 at most with a cutoff of 600 eV and exact projectors (9 holes, in r²SCAN). Between our thin slabs of one compound, the distance of the substrate's own lines from each other varies by up to about 0.4 eV (0.7 in SrTiO₃). No shift of a surface species from a free molecule was checked against measurements, and such a one also has the error of the face's vacuum level. The lines are for this coverage, and include the field of the species in the other cells. In three PBEsol tests outside metals, a quarter of the coverage moved a line by 0.14 to 0.37 eV, or 14 to 27% of the species' change to the vacuum level. A line also depends on its structure: bonds 0.02 Å shorter moved one molecule's Hf 4f by 0.22 eV.", "substrate": {"about": "Its own lines are of a hole on one atom near the clean slab's middle, which is only 6 Å under its outermost atoms, moved by their initial-state shifts to the mean of that element's atoms there.", "doubt": "This polar slab has a field of its own, which tilted the inner levels by about 0.12 eV a bilayer in a PBEsol test of one ending. That lowers the top's lines against the substrate's own by roughly 0.2 eV, which isn't taken out, and can be most of a shift.", "binding_energy_eV": {"Ga 2p3/2": {"r²SCAN": 1122.23, "HSE06": 1122.35, "PBEsol": 1122.02}, "N 1s": {"r²SCAN": 402.21, "HSE06": 402.36, "PBEsol": 402.37}}, "standard_deviation_of_those_atoms'_levels_in_r²SCAN_eV": {"Ga": 0.08, "N": 0.02}, "electronic_permittivity_in_the_slab's_middle_in_r²SCAN": 5.4, "change_of_the_vacuum_level_from_the_clean_face's_in_r²SCAN_eV": -0.23}, "lines": [{"line": "Si 2p3/2", "atom": "Si1", "which_is": "Si in C3H9Si, bonded to 3 C, and to O of the surface", "atoms_like_it_with_itself": 1, "bond_lengths_ang": {"C": [1.86, 1.86, 1.86], "surface O": [1.67]}, "height_over_the_clean_face's_outermost_heavy_atom_ang": 3.1, "binding_energy_eV": {"r²SCAN": 105.8, "HSE06": 105.85, "PBEsol": 105.74}, "shifts": [{"from": "free SiMe3Cl's Si bonded to 3 C and Cl", "eV": {"r²SCAN": -1.12, "HSE06": -1.1, "PBEsol": -1.15}, "initial-state_part_in_r²SCAN_eV": -0.33, "final-state_part_in_r²SCAN_eV": -0.79}], "in_r²SCAN": {"bader_charge_without_and_with_the_hole_e": [2.9, 2.19], "species'_gain_of_bader_electrons_with_the_hole": 0.24, "correction_for_the_hole's_images_already_included_eV": 3.95}}, {"line": "Cl 2p3/2", "atom": "Cl2", "which_is": "Cl, bonded to Ga of the surface", "atoms_like_it_with_itself": 1, "bond_lengths_ang": {"surface Ga": [2.2]}, "hydrogen_bonds": ["accepted from O, 2.53 Å from the H"], "height_over_the_clean_face's_outermost_heavy_atom_ang": 0.3, "binding_energy_eV": {"r²SCAN": 203.53, "HSE06": 203.55, "PBEsol": 203.5}, "shifts": [{"from": "free SiMe3Cl's Cl bonded to Si", "eV": {"r²SCAN": -1.8, "HSE06": -1.76, "PBEsol": -1.82}, "initial-state_part_in_r²SCAN_eV": -0.07, "final-state_part_in_r²SCAN_eV": -1.73}], "in_r²SCAN": {"bader_charge_without_and_with_the_hole_e": [-0.63, 0.07], "species'_gain_of_bader_electrons_with_the_hole": 0.27, "correction_for_the_hole's_images_already_included_eV": 3.34}}, {"line": "C 1s", "atom": "C3", "which_is": "C in C3H9Si, bonded to 3 H and Si", "atoms_like_it_with_itself": 3, "bond_lengths_ang": {"H": [1.09, 1.09, 1.09], "Si": [1.86]}, "height_over_the_clean_face's_outermost_heavy_atom_ang": 3.5, "binding_energy_eV": {"r²SCAN": 289.17, "HSE06": 289.23, "PBEsol": 289.19}, "shifts": [{"from": "free SiMe3Cl's C bonded to 3 H and Si", "eV": {"r²SCAN": -0.97, "HSE06": -0.94, "PBEsol": -1.0}, "initial-state_part_in_r²SCAN_eV": -0.11, "final-state_part_in_r²SCAN_eV": -0.86}], "in_r²SCAN": {"bader_charge_without_and_with_the_hole_e": [-0.72, -1.41], "species'_gain_of_bader_electrons_with_the_hole": 0.1, "correction_for_the_hole's_images_already_included_eV": 4.0}}, {"line": "Ga 2p3/2", "atom": "Ga4", "which_is": "surface Ga bonded to 3 N, and to Cl of the species", "atoms_like_it_with_itself": 1, "bond_lengths_ang": {"N": [1.94, 1.94, 1.94], "species Cl": [2.2]}, "height_over_the_clean_face's_outermost_heavy_atom_ang": -1.9, "binding_energy_eV": {"r²SCAN": 1122.35, "HSE06": 1122.46, "PBEsol": 1122.13}, "shifts": [{"from": "the substrate's own line", "eV": {"r²SCAN": 0.12, "HSE06": 0.11, "PBEsol": 0.1}, "initial-state_part_in_r²SCAN_eV": -0.02, "final-state_part_in_r²SCAN_eV": 0.14}], "in_r²SCAN": {"bader_charge_without_and_with_the_hole_e": [1.61, 1.93], "correction_for_the_hole's_images_already_included_eV": 3.15}}, {"line": "O 1s", "atom": "O5", "which_is": "surface O bonded to H, and to Si of the species", "atoms_like_it_with_itself": 1, "bond_lengths_ang": {"H": [1.03], "species Si": [1.67]}, "hydrogen_bonds": ["accepted from O, 1.54 Å from the H", "donated to O, 1.46 Å from the H", "accepted from O, 1.86 Å from the H"], "height_over_the_clean_face's_outermost_heavy_atom_ang": 1.4, "binding_energy_eV": {"r²SCAN": 536.58, "HSE06": 536.55, "PBEsol": 536.59}, "in_r²SCAN": {"bader_charge_without_and_with_the_hole_e": [-1.5, -0.88], "correction_for_the_hole's_images_already_included_eV": 3.69}}], "agreement_of_the_functionals": {"shifts_whose_sign_they_agree_on": 4, "shifts_whose_sign_they_disagree_on": 0, "their_mean_span": "0.05 eV, or 5% of the shifts' mean size"}, "clean_face's_top_atoms'_binding_energies_in_r²SCAN_eV": ["O bonded to 2 H and Ga, 0.0 Å deep: 538.25", "Ga bonded to O and 3 N, 1.8 Å deep: 1122.17", "O bonded to H and Ga, 0.0 Å deep: 536.27"], "structure": {"about": "In Å, with z along the outward normal. The atoms with lines are numbered, and the rest of the species and the slab's nearest atoms follow.", "cell_ang": [[11.006, 0.0, 0.0], [-5.503, 9.531, 0.0], [0.0, 0.0, 27.0]], "atoms": ["Si1 0.00 0.00 0.00", "Cl2 -1.44 2.72 -2.71", "C3 -1.81 0.17 0.41", "Ga4 -1.49 2.76 -4.91", "O5 0.12 -0.30 -1.64", "C 0.93 1.58 0.34", "H 0.93 1.83 1.40", "H 1.97 1.49 0.01", "H 0.48 2.41 -0.20", "C 0.79 -1.43 0.89", "H 0.79 -1.29 1.97", "H 0.26 -2.36 0.68", "H 1.83 -1.56 0.57", "H -2.36 -0.74 0.16", "H -1.96 0.38 1.47", "H -2.25 1.00 -0.16", "H -0.77 -0.36 -2.16", "H 0.99 -1.27 -2.47", "H 1.10 1.04 -2.48", "N -2.42 1.19 -5.54", "N -2.41 4.34 -5.56", "N 0.35 2.79 -5.54", "O -1.90 -0.47 -3.08", "H -1.20 5.23 -2.68", "O 1.61 -1.80 -3.07", "O 1.67 1.53 -3.11", "H 1.27 3.81 -2.61", "H 2.56 -1.40 -2.95", "H -4.09 0.84 -2.52", "H -2.57 -1.16 -2.88", "H -3.35 5.22 -2.87", "Ga -2.42 1.19 -7.49", "Ga 0.35 2.78 -7.48", "H 3.24 1.96 -2.85", "Ga 1.28 1.22 -4.88", "Ga -2.40 4.36 -7.50", "Ga 1.25 4.38 -4.88", "Ga -4.25 1.19 -4.89", "Ga -1.55 -0.42 -4.89", "Ga -4.23 4.39 -4.98"]}, "run_times": ["the ground state of a slab in VASP, in PBEsol and then r²SCAN, with its answer to a field (146 atoms): 1,937 s on 16 vCPUs (AMD EPYC).", "the ground state of a slab in VASP, in PBEsol and then r²SCAN and then HSE06 (146 atoms): 3,913 s on 16 vCPUs (AMD EPYC).", "a core hole of a slab in VASP, in PBEsol and then r²SCAN, 5 runs (146 atoms): 599 to 1,043 s each on 16 vCPUs (AMD EPYC, Intel Xeon).", "a core hole of a slab in VASP, in PBEsol and then r²SCAN and then HSE06, 5 runs (146 atoms): 2,264 to 3,872 s each on 16 vCPUs (AMD EPYC, Intel Xeon)."]}